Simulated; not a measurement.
{"formula": "Y2Pd3Cu2", "space_group": "C2/m", "property": "orbital make-up of the electronic states", "method": {"name": "r²SCAN, with Löwdin's projections of the states", "program": "our DFT code", "known_error": "In our tests on 61 crystals, our DFT code and VASP agreed within 0.05 eV on a centre and 1 point on a share nine times in ten, but another choice of orbitals often changes a share by 10 to 60% of itself, and typically moves a centre by 0.1 eV, or by 0.3 for an early metal's d and 0.7 for a metal's p."}, "notes": ["Our DFT code projects the states on free atoms' orbitals, made orthogonal by Löwdin's method, and our own script averages over energy, so counts and shares are approximate.", "A shell's centre is the mean energy of the middle 80% of its filled states, over all its element's atoms, and its marks are the means around their 10% and 90% points. Its count includes its share of the bonds, so a formally empty shell has one too.", "Energies are from the Fermi level, and states are counted down to −12 eV, or −17 for Y 4d. A shell may have gaps between its marks, so its centre is a mean and needn't be a level. Weight in a distant band can pull a mark far out, and the centre too.", "Densities of states are of both spins, and are converged to about 5%, except beside narrow peaks and in dips. Those at the Fermi level are averaged over about 0.1 eV, so beside a steep edge they take in its tail.", "The rest of the states lies in shells that aren't named, such as most elements' outer s, or in no orbital, as between the atoms. Most metals' empty p shells aren't projected on, so their neighbours' counts and shares take in part of that weight.", "The d shell of Y is wide enough to take in part of the neighbours' states, so its weight in the filled states and at the Fermi level can be too high."], "values": {"filled_shells": {"Y 4d": {"electrons_per_atom": 1.9, "centre_eV": -2.74, "lower_mark_eV": -4.8, "upper_mark_eV": -0.4}, "Pd 4d": {"electrons_per_atom": 9.4, "centre_eV": -3.24, "lower_mark_eV": -4.5, "upper_mark_eV": -1.7}, "Cu 3d": {"electrons_per_atom": 9.7, "centre_eV": -2.91, "lower_mark_eV": -4.1, "upper_mark_eV": -1.8}}, "states_at_the_fermi_level_per_eV_per_atom": 0.41, "mean_states_per_eV_per_atom_in_ranges_from_the_fermi_level": {"−1.5 to 0 eV": 0.46, "−0.3 to 0 eV": 0.42, "0 to 0.3 eV": 0.47, "0 to 1.5 eV": 0.59}, "shares_at_the_fermi_level_percent": {"Y 4d": 39, "Pd 4d": 19, "Cu 3d": 6, "the rest": 36}, "states_at_the_fermi_level_per_eV_per_atom_of_its_element": {"Y 4d": 0.56, "Pd 4d": 0.18, "Cu 3d": 0.091}}, "structure": {"cell": {"a": 9.59, "b": 4.288, "c": 6.342, "beta": 106.13}, "sites": [["Y", "4i", 0.3639, 0, 0.2301], ["Pd", "2a", 0, 0, 0], ["Pd", "4i", 0.3382, 0, 0.7581], ["Cu", "4i", 0.1043, 0, 0.4273]], "relaxed_in": "r²SCAN", "starting_structure": "a calculated one from the Alexandria database"}, "ground_state": {"method": "r²SCAN", "program": "our DFT code", "energy_above_hull_meV_per_atom": 63, "magnetic_order": "none"}, "notes_on_the_results": {"notes": ["Within 1.5 eV of the Fermi level the density of states, per eV and atom and averaged over about 0.1 eV, is highest (0.85) at −1.40 eV. Within 1.5 eV of the Fermi level it is lowest (0.31) at −1.05 eV."]}, "run_times": {"this_property": ["Our DFT code, r²SCAN single point with density of states (7 atoms, 486 k-points, 3,179-point k-mesh for the density of states): 36 s on 16 vCPUs (AMD EPYC)."]}}